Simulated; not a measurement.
{"fragment": "MoO2(NH3)Cl", "formula": "MoH3NO2Cl", "face": "β-Mo₂N(001)", "about": "Part of a network of reactions for the thermal atomic layer deposition of Mo2N on itself. The slab was cut from the crystal at rev-vdW-DF2's lattice (a = 4.244, c = 7.987 Å), and is 10.3 Å thick, with its lowest 67% of atoms held and Mo and N outermost. In rev-vdW-DF2 it had the lowest surface energy of 12 endings with the film's own formula, of 8 low-index faces that aren't polar, each in its smallest cell. In rev-vdW-DF2's tests of this slab with Cl, CO and an adatom, a finer k-mesh than the energies' moved an energy of adsorption by up to 0.03 eV (1.3%), a wider cell (where the site was the same) by 0.01 eV (0.4%), and more held layers by 0.01 eV (0.6%), where the percentages are of those energies' mean size. In rev-vdW-DF2 3.5% of the bulk crystal's phonon modes are imaginary, down to 125i cm⁻¹, so it may distort, though this slab didn't. By that functional's static energies this ending would take up more N wherever the film is stable, so a lone fragment here binds to a face that would probably be partly covered. Vibrations are taken on a rigid slab, so by the reduced mass the stretch of a bond to one of its N, other than H's, can be a quarter or more too low. The film is taken to be this form of the crystal, though it may grow in another, or be amorphous.", "method": "Plane-wave PAW DFT. rev-vdW-DF2 made the structures and vibrations, from starts that learned potentials proposed, and r²SCAN+rVV10, optB88-vdW and RPBE are single points on those structures. optB88-vdW is close kin to rev-vdW-DF2, so their agreement shows little, and RPBE has no dispersion, so it binds large fragments too weakly. A star marks what is adsorbed. Each fragment is alone in its cell on a clean face, where a film that grows is crowded and rough. Energies are electronic, with no zero-point energy unless they say so. The slab is Mo72N36, with its lowest 72 atoms held, in a cell of 1.08 nm² by 27.5 Å, with a dipole correction. Its k-mesh is 2×2 shifted for structures and 3×3 shifted for energies, which are extrapolated from a Gaussian smearing of 0.2 eV. Each energy had a search for lower electronic states. rev-vdW-DF2's also tested for a magnet, and the other methods have spin only where it found one. Free molecules and solids were relaxed in rev-vdW-DF2 too, in cells and meshes of their own, and each method has one cutoff for them and the slab. Atoms count as bonded within 1.22 times the sum of their covalent radii plus 0.1 Å, and hollows of different stacking aren't told apart. Wavenumbers are with the slab held still, so by the reduced mass the stretch of a bond to one of its atoms is too low, by up to about half where that atom is much the lighter.", "search": "The learned potential PET-MAD relaxed 112 starts, which were made by docking it at random sites. It then tried 96 changes to the lowest. Another learned potential relaxed 144 more starts. DFT relaxed 5 of the proposed structures.", "known_errors": ["Against 9 binding energies of H, O and small molecules on Ru, Rh and Ir, derived from measurements, the mean absolute error was 0.33 eV (29% of the mean size) in rev-vdW-DF2, 0.49 (43%) in r²SCAN+rVV10, 0.33 (29%) in optB88-vdW and 0.29 (25%) in RPBE. In rev-vdW-DF2, all of them were too strong. RPBE's error is mostly that of NH₃ and two alkanes, which it binds too weakly or not at all. In rev-vdW-DF2, 7 differences between them of over 0.2 eV (0.61 on average) were 25% off, and 100% had the right sign. So rev-vdW-DF2 missed our pass mark (0.2 eV and 25%, with differences under 50% off and 85% right in sign). Trends between faces are barely tested. No measured case had a halogen, a precursor or a large ligand, or was on Mo or a compound.", "In all 26 whole reactions that were checked against tabulated enthalpies (of metal halides, carbonyls and RuO₄), all four methods put the way from the gaseous precursor to the film too far uphill, by a mean 1.6 to 1.9 eV a molecule (47% to 57% of the mean size). Their spread doesn't show this error, and how it's shared among the steps is unknown.", "A random 75 early fragments were searched again, about three times as hard and from another seed. In rev-vdW-DF2 that found a state over 0.1 eV lower (3% of a mean formation energy) in 6 of them, by at most 0.8 eV. The larger ones among them had had about 50 to 65 starts on PET-MAD, where later ones have 112."], "first_starts_that_became_something_else_on_PET-MAD": {"MoO2(NH3)* + Cl*": 18, "MoO2Cl* + NH3*": 5, "MoO(NH3)Cl* + O*": 1}, "formation_energy_eV": {"reaction": "Mo(solid) + HCl(g) + NH3(g) + 2 H2O(g) → MoO2(NH3)Cl* + 2.5 H2(g)", "rev-vdW-DF2": -4.87, "r²SCAN+rVV10": -5.16, "optB88-vdW": -5.19, "RPBE": -3.28, "range": "1.91 eV, 41% of their mean size (0.32 eV without RPBE)", "signs": "agree"}, "in_rev-vdW-DF2": {"bonded": "Mo to 4 Mo; Cl to 1 Mo; O to 1 Mo (×2)", "bonds_to_the_slab_Å": {"Mo1–Mo(s)": [2.73, 2.81, 2.92, 2.98], "Cl2–Mo(s)": [2.5], "O7–Mo(s)": [2.0], "O8–Mo(s)": [1.99]}, "own_bonds_Å": {"Mo1–Cl2": 2.51, "Mo1–N3": 2.3, "N3–H4": 1.02, "N3–H5": 1.03, "N3–H6": 1.03, "Mo1–O7": 1.86, "Mo1–O8": 1.84}, "bader_charge_e": -1.04, "bader_charges_e": {"Mo1": 1.42, "Cl2": -0.62, "N3": -1.06, "H4": 0.39, "H5": 0.39, "H6": 0.37, "O7": -0.98, "O8": -0.94}, "work_function_eV": {"clean": 4.15, "with_it": 3.67}, "d_band_centre_of_the_bonded_atoms_when_clean_eV": -0.3, "largest_move_of_a_slab_atom_Å": 0.15, "wavenumbers_cm-1": "77 92 97 121 123 164 194 203 237 266 319 352 419 455 571 601 667 693 1177 1575 1580 3305 3411 3432", "poses_and_their_eV_above_it_on_the_structures_mesh": [["Mo to 4 Mo; Cl to 1 Mo; O to 1 Mo (×2)", 0.0], ["Mo to 4 Mo; Cl to 1 Mo; O to 1 Mo (×2)", 0.04], ["Mo to 4 Mo; Cl to 1 Mo; O to 1 Mo (×2)", 0.21]], "structure_Å": "Mo1 0.00 0.00 1.77; Cl2 -1.60 1.87 2.29; N3 1.36 1.34 3.05; H4 1.23 2.34 2.88; H5 2.34 1.11 2.85; H6 1.19 1.17 4.05; O7 1.44 -1.18 1.85; O8 -1.38 -1.21 1.74; Mo(s) 1.45 1.59 -0.30; Mo(s) -1.47 -1.29 -0.25; Mo(s) 1.48 -1.26 -0.15; Mo(s) -1.39 1.65 -0.20"}, "doubts": ["Some of these results are doubtful; see the notes after them."], "notes_on_the_results": {"doubts": ["In DFT 1 of its 5 starts didn't stay whole, and the lowest of those became MoO2Cl* + NH3*, so this minimum may be a high and short-lived one, whose energy is no guide to how strongly the face binds it."]}, "run_times": ["a search for a fragment's poses with the learned potential PET-MAD (116 atoms): 1,616 s on 16 vCPUs (Intel Xeon).", "relaxations with a learned potential, and not DFT (116 atoms): 36 s on one shared H100.", "rev-vdW-DF2 relaxation of a slab, 6 runs (108 to 116 atoms): 56 to 872 s each on 16 vCPUs (AMD EPYC, Intel Xeon).", "rev-vdW-DF2 single point on a slab, with a search for lower electronic states, 3 runs (108 to 116 atoms): 31 to 1,487 s each on 16 vCPUs (AMD EPYC, Intel Xeon).", "r²SCAN+rVV10 single point on a slab, with a search for lower electronic states, 2 runs (108 to 116 atoms): 227 to 239 s each on 16 vCPUs (AMD EPYC).", "optB88-vdW single point on a slab, with a search for lower electronic states, 2 runs (108 to 116 atoms): 95 to 230 s each on 16 vCPUs (Intel Xeon).", "RPBE single point on a slab, with a search for lower electronic states, 2 runs (108 to 116 atoms): 122 to 132 s each on 16 vCPUs (Intel Xeon).", "rev-vdW-DF2 force constants of an adsorbate by finite differences in the DFT code, 2 runs (116 atoms): 493 to 1,098 s each on 16 vCPUs (AMD EPYC, Intel Xeon)."]}